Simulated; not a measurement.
{"formula": "Cd3P2", "space_group": "P4_2/nmc", "property": "relaxed structure and ground state", "method": {"name": "revPBE+D3", "program": "dft", "in_general": "The crystal is relaxed with density functional theory in a plane-wave PAW code, using revPBE+D3, with spin. That is revPBE, a GGA functional, with the D3(BJ) correction for dispersion forces. DFT starts from a learned potential's guess (PET-MAD or PET-OMat) where that lies near the starting structure, and from the starting structure too where the guess goes far. A few collinear magnetic orders are tried wherever a moment survives, and the relaxation keeps the starting symmetry unless such an order lowers it. All this is at 0 K, for perfectly ordered crystals, without zero-point energy, spin–orbit coupling or a Hubbard U.", "caveats": ["This is the tetragonal Cd₃P₂, of the Zn₃P₂ type. It has also been described as cubic."]}, "structure": {"origin_choice": 2, "cell": {"a": 8.71, "c": 12.128}, "sites": [["Cd", "8g", 0.25, 0.0382, 0.1287], ["Cd", "8g", 0.25, 0.5125, 0.4027], ["Cd", "8g", 0.25, 0.5279, 0.8455], ["P", "4c", 0.75, 0.25, 0.0176], ["P", "4d", 0.25, 0.25, 0.4876], ["P", "8f", 0.0112, 0.9888, 0.25]], "relaxed_in": "revPBE+D3", "starting_structure": "a calculated one from the Materials Project", "before_relaxation": {"space_group": "P4_2/nmc", "origin_choice": 2, "cell": {"a": 8.803, "c": 12.35}, "sites": [["Cd", "8g", 0.25, 0.0389, 0.1323], ["Cd", "8g", 0.25, 0.5069, 0.4002], ["Cd", "8g", 0.25, 0.5353, 0.8505], ["P", "4c", 0.75, 0.25, 0.0078], ["P", "4d", 0.25, 0.25, 0.4909], ["P", "8f", 0.0075, 0.9925, 0.25]]}}, "values": {"volume_Å3_per_atom": 23.0, "density_g_per_cm3": 5.76, "formation_energy_eV_per_atom": 0.027, "band_gap_eV": 0.16, "least_direct_gap_eV": 0.16, "magnetic_order": "none"}, "notes_on_the_results": {"notes": ["Relaxed Cd₃P₂: space group P4_2/nmc, 40 atoms in the primitive cell, 23.00 Å³ per atom, 5.76 g/cm³", "Neighbours: Cd1 has 4 P (1 at 2.52, 2 at 2.58 and 1 at 3.07 Å) [CdP₄ tetrahedron, uneven bonds, angles 101 to 121°]. Cd2 has 4 P (1 at 2.49, 1 at 2.51 and 2 at 2.78 Å) [CdP₄ tetrahedron, uneven bonds, angles 97 to 122°]. Cd3 has 4 P (1 at 2.55, 2 at 2.58 and 1 at 2.97 Å) [CdP₄ tetrahedron, uneven bonds, angles 99 to 124°]. P1 has 6 Cd (2 at 2.49, 2 at 2.55 and 2 at 3.07 Å). P2 has 6 Cd (2 at 2.51, 2 at 2.52 and 2 at 2.97 Å). P3 has 6 Cd (4 at 2.58 and 2 at 2.78 Å). The shortest Cd–Cd distance is 3.27 Å.", "Formation energy: 0.027 eV per atom, from hcp Cd (space group P6_3/mmc) and black P (space group Cmce; measured enthalpies usually start from red P or else from white P, which lies higher).", "Magnetism: no moments survive from a start with parallel spins.", "Band gap (revPBE+D3): 0.16 eV, direct, at Γ."]}, "run_times": {"this_calculation": ["The learned potential PET-MAD, first guess at the structure, which DFT may not use (40 atoms): 13 s on 4 vCPUs (AMD EPYC).", "revPBE+D3 single point, 3 runs (40 atoms, 18 k-points): from 13 s (light settings) to 34 s (spin-polarised) on 4 vCPUs (AMD EPYC), summing to 70 s.", "revPBE+D3 single point, 2 runs (40 atoms): 12 s (75 k-points) and 13 s (64 k-points) on 16 vCPUs (AMD EPYC).", "revPBE+D3 relaxation (40 atoms, 36 k-points, 6 steps): 17 s on 16 vCPUs (AMD EPYC).", "revPBE+D3 single point with band energies (40 atoms, 36 k-points, bands at 42 k-points): 33 s on 16 vCPUs (AMD EPYC).", "revPBE+D3 single point with band energies, 2 runs (40 atoms, 36 k-points, bands at 3 k-points): 39 to 74 s each on 4 vCPUs (AMD EPYC).", "s-dftd3, D3 dispersion energies at several volumes (40 atoms): 1 s on 4 vCPUs (Intel Xeon).", "Together these used 33 vCPU-minutes."]}}